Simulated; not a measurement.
{"formula": "KB4O6F", "space_group": "Cc", "property": "band gap", "method": {"name": "HSE06, without phonons or spin–orbit coupling, but for the values that name the coupling", "program": "dft"}, "notes": ["Coordinates of k are in the reciprocal axes of the conventional cell."], "caution": "The crystal's structure or ground state is in some doubt; see the notes after the results.", "values": {"band_gap_eV": 7.97, "gap_type": "direct", "valence_top_at": "Γ", "conduction_bottom_at": "Γ", "least_direct_gap_eV": 7.97, "band_gap_with_spin_orbit_eV": 7.97}, "structure": {"cell": {"a": 6.767, "b": 11.438, "c": 7.406, "beta": 95.07}, "sites": [["K", "4a", 0, 0.1082, 0], ["B", "4a", -0.0398, 0.335, 0.5094], ["B", "4a", 0.1807, 0.1699, 0.5006], ["B", "4a", 0.333, 0.3559, 0.9387], ["B", "4a", 0.4891, 0.0552, 0.4609], ["O", "4a", 0.1882, 0.4406, 0.9303], ["O", "4a", -0.0925, 0.4507, 0.5103], ["O", "4a", 0.148, 0.2968, 0.5093], ["O", "4a", 0.3751, 0.1516, 0.4391], ["O", "4a", 0.3047, 0.2458, 1.0073], ["O", "4a", 0.5154, 0.3857, 0.8874], ["F", "4a", 0.6733, 0.3779, 0.1783]], "relaxed_in": "r²SCAN", "starting_structure": "a calculated one from the Open Quantum Materials Database"}, "ground_state": {"method": "r²SCAN", "program": "dft", "energy_above_hull_meV_per_atom": 16, "band_gap_eV": 6.76, "magnetic_order": "none"}, "notes_on_the_results": {"notes": ["The valence bands are as high at a point near k = (0, 0, 0.33), to within 0.01 eV.", "Spin–orbit coupling doesn't change the gap in r²SCAN on this structure, and so is taken not to change HSE06's.", "The remaining notes are on the crystal's structure and ground state.", "The crystal's relaxation moved far from the starting structure."], "on_the_method": {"known_error": "In our tests on 19 crystals other than halides to which it gave over 6 eV, HSE06 missed the measured gap, mostly an edge of absorption, by 0.65 eV on average, and was usually too narrow."}}, "run_times": {"this_property": ["HSE06 single point with band energies (24 atoms, 3×3×3 k-mesh, bands at 5 k-points): 17 s on 16 vCPUs (AMD EPYC).", "r²SCAN+SOC single point with band energies (24 atoms, 32 k-points, with a search for the band edges over many further k-points): 2.3 min on 16 vCPUs (Intel Xeon).", "Together these used 42 vCPU-minutes.", "Of these, the runs added for a study of the band edges with spin–orbit coupling (methods run: r²SCAN+SOC) used 37 vCPU-minutes.", "A calculation may also rest on runs that weren't added for it."]}}